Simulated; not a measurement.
{"formula": "Ba2ZrTiN4", "space_group": "P4mm", "property": "relaxed structure and formation energy", "method": {"name": "r²SCAN", "program": "dft", "known_error": "On compounds other than oxides and halides in our tests, it missed measured formation enthalpies by 0.06 eV per atom and volumes by 1.6% on average. Its competing phases and elements may have used any of our builds. Put on one zero, their energies agreed within 0.13 meV per atom in nine of ten, but about one magnetic run in fifty ended in another state."}, "notes": ["A learned potential took the relaxation's first steps, and DFT finished it. No distortion of lower symmetry was looked for, except any that an order of spins or orbitals brings, so the crystal may be unstable against one.", "The hull is built from a list of measured and predicted phases of these elements, in the same method. Most of those were relaxed by a learned potential and then loosely by DFT, which in a few left the potential's cell as it was.", "In our tests the cohesive energies of 22 transition metals missed by 0.4 eV per atom on average, and a compound carries its elements' errors in proportion.", "A label such as Ba1 counts that element's sites, in the structure's order.", "Our list of phases has no other structure of this formula, so none was compared.", "The gap in r²SCAN is typically 20 to 30% too narrow, by our tests."], "structure": {"cell": {"a": 4.066, "c": 8.283}, "sites": [["Ba", "1a", 0, 0, 0], ["Ba", "1b", 0.5, 0.5, 0.3191], ["Zr", "1a", 0, 0, 0.5948], ["Ti", "1b", 0.5, 0.5, 0.7635], ["N", "1a", 0, 0, 0.3531], ["N", "1b", 0.5, 0.5, 0.9816], ["N", "2c", 0.5, 0, 0.6924]], "relaxed_in": "r²SCAN", "before_relaxation": {"source": "a calculated one from the Open Quantum Materials Database", "space_group": "P4mm", "cell": {"a": 4.081, "c": 8.299}, "sites": [["Ba", "1a", 0, 0, 0], ["Ba", "1b", 0.5, 0.5, 0.3208], ["Zr", "1a", 0, 0, 0.5952], ["Ti", "1b", 0.5, 0.5, 0.7637], ["N", "1a", 0, 0, 0.3518], ["N", "1b", 0.5, 0.5, 0.9857], ["N", "2c", 0.5, 0, 0.6936]]}}, "values": {"formation_energy_eV_per_atom": -1.521, "energy_above_hull_meV_per_atom": 8, "cohesive_energy_eV_per_atom": 5.72, "band_gap_eV": 1.19, "gap_is_direct": true, "least_direct_gap_eV": 1.19, "density_g_per_cm3": 5.7, "volume_Å3_per_atom": 17.11, "magnetic_order": "none", "dimensions_of_bonding": 3, "is_polar": true, "nearest_neighbours_Å": {"Ti–N": 1.81, "Zr–N": 2.0, "Ba–N": 2.8}, "neighbours": {"Ba1": "9 N (4 at 2.88, 1 at 2.92 and 4 at 3.26 Å)", "Ba2": "5 N (1 at 2.80 and 4 at 2.89 Å) [BaN₅ square pyramid; 4 more N at 3.70 Å]", "Zr": "5 N (1 at 2.00 and 4 at 2.19 Å) and 4 Ti at 3.20 Å [ZrN₅ square pyramid]", "Ti": "5 N (1 at 1.81 and 4 at 2.12 Å) and 4 Zr at 3.20 Å [TiN₅ square pyramid]", "N1": "1 Zr at 2.00 Å and 5 Ba (4 at 2.89 and 1 at 2.92 Å)", "N2": "1 Ti at 1.81 Å and 5 Ba (1 at 2.80 and 4 at 2.88 Å)", "N3": "2 Ti at 2.12 Å, 2 Zr at 2.19 Å and 2 Ba at 3.26 Å"}, "shortest_distances_of_other_pairs_Å": {"Ba–Zr": 3.36, "Ba–Ti": 3.48, "Ba–Ba": 3.91}, "lowest_mixture_of_other_formulas": [{"formula": "BaTiN2", "space_group": "P4/nmm", "share_of_atoms": 0.5, "formation_energy_eV_per_atom": -1.525, "structure_is_by_analogy": true}, {"formula": "BaZrN2", "space_group": "P4/nmm", "share_of_atoms": 0.5, "formation_energy_eV_per_atom": -1.534, "structure_is_from": "the Materials Project"}], "energy_above_that_mixture_meV_per_atom": 8}, "notes_on_the_results": {"notes": ["Through its 9 N, Ba1 shares faces with 4 Ba, 1 Zr and 4 Ti, edges with 4 Ba, and corners with 4 Ba and 5 Zr. Through its 5 N, Ba2 shares edges with 8 Ba, and corners with 4 Ba (Ba–N–Ba 169°), 4 Zr and 1 Ti. Through its 5 N, Zr shares a face with 1 Ba, edges with 4 Ti, and corners with 9 Ba and 4 Zr (Zr–N–Zr 137°). Through its 5 N, Ti shares faces with 4 Ba, edges with 4 Zr, and corners with 1 Ba and 4 Ti (Ti–N–Ti 148°).", "The formation energy is relative to bcc Ba, ω-Zr (lower in r²SCAN than its usual form), ω-Ti (lower in r²SCAN than its usual form) and N₂ molecules.", "No moments survive from a start with parallel spins.", "The band gap is direct, at Z. The conduction bands are as low at Γ, to within 0.01 eV."]}, "run_times": {"relaxation_and_ground_state": ["The learned potential PET-MAD, first guess at the structure, which DFT may not use (8 atoms): 11 s on 4 vCPUs (Intel Xeon).", "r²SCAN single point, 2 runs (8 atoms): 11 s (64 k-points, spin-polarised) and 11 s (294 k-points) on 4 vCPUs (AMD EPYC).", "r²SCAN relaxation (8 atoms, 64 k-points, 6 steps): 12 s on 4 vCPUs (AMD EPYC).", "r²SCAN single point with band energies, 6 runs (8 atoms, 64 k-points): from 6 s (bands at 20 k-points) to 13 s (bands at 64 k-points) on 4 vCPUs (AMD EPYC), summing to 46 s.", "Together these used 6.1 vCPU-minutes."]}}